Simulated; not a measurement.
{"formula": "Ce2AuSi3", "space_group": "P-6m2", "property": "electric field gradients and quadrupole couplings", "method": {"name": "r²SCAN", "program": "dft", "known_error": "These runs use the DFT code's usual PAW data, as the ground state did."}, "notes": ["The gradients are for atoms at rest. Vzz is the tensor's principal value of largest size. A coupling is the size of eQVzz/h, for the isotope's tabulated quadrupole moment Q (Stone, IAEA, INDC(NDS)-0833, 2021). A site's number counts its element's sites in the structure's order.", "Spin–orbit coupling is left out, which can move the gradients at and beside Ce and Au. In our tests it moved some heavy elements' by next to nothing, and Bi's in Bi₂Se₃ by over half.", "The gradients are those of the magnetic state, whose order, uneven filling of the orbitals or slight distortion can give a site a gradient or an asymmetry that the structure's symmetry forbids. Where it makes a site's atoms differ, the largest is given. An NQR line leaves out the hyperfine field of that order, which would split it.", "The remaining notes are on the crystal's structure and ground state.", "r²SCAN leaves the 4f electron of trivalent Ce at the Fermi level, which can make an insulator a metal. A partly filled 4f shell has several states in r²SCAN, and a calculation can end in one that is up to 0.1 eV per atom above the lowest.", "r²SCAN can give a metal moments that are too large, or that the real one lacks, and can choose the wrong order."], "caution": "Some of these results are doubtful; see the notes after them.", "values": {"sites": {"Ce": {"Vzz_1e21_V_per_m2": null}, "Au": {"Vzz_1e21_V_per_m2": 32.2, "asymmetry": 0.0, "Vzz_axis": "along c", "isotope": "197Au", "quadrupole_coupling_size_MHz": 426, "highest_NQR_line_MHz": 213}, "Si1": {"Vzz_1e21_V_per_m2": -3.59, "asymmetry": 0.0}, "Si2": {"Vzz_1e21_V_per_m2": -0.17, "asymmetry": 0.06}, "Si3": {"Vzz_1e21_V_per_m2": -3.9, "asymmetry": 0.01}}}, "structure": {"cell": {"a": 4.202, "c": 8.38}, "sites": [["Ce", "2g", 0, 0, 0.2553], ["Au", "1c", "1/3", "2/3", 0], ["Si", "1d", "1/3", "2/3", 0.5], ["Si", "1e", "2/3", "1/3", 0], ["Si", "1f", "2/3", "1/3", 0.5]], "relaxed_in": "r²SCAN", "starting_structure": "a calculated one, made by putting other elements into a structure from the Materials Project or the Crystallography Open Database and relaxing it with the learned potential PET-OMat"}, "ground_state": {"method": "r²SCAN", "program": "dft", "energy_above_hull_meV_per_atom": 54, "magnetic_order": "antiferromagnetic", "kind_of_order_is_decided_in_this_method": false}, "notes_on_the_results": {"notes": ["In 10²¹ V/m², Vzz comes out as −0.56 (asymmetry 0.13) at Ce. That isn't given as a value, since the f shell may be partly filled, and this calculation can't be relied on for which of its orbitals are filled.", "By Löwdin's projections in the DFT code, Au's d orbitals hold 9.48 electrons, and dxy + dx²−y² − (dxz + dyz)/2 − dz² is −0.08, with z along the axis of Vzz. These counts move charge from anions to cations, so they compare only between sites with like neighbours, and to about 0.03 electron. A positive imbalance makes Vzz more positive, but uneven p orbitals, which aren't counted, often outweigh it.", "The gradient at Au is less sure than the known error says. Those of linear gold(I) were 11 to 38% too small, and those of square-planar gold(III) up to 1.9 mm/s off, most of all where the measured one is near zero.", "At Si1, Si2 and Si3, a coarser mesh of k-points may change the gradient by up to a quarter, or by 0.04 × 10²¹ V/m² where it is small.", "The remaining notes are on the crystal's structure and ground state.", "The crystal lies 54 meV per atom above another structure of this formula, one from OQMD in space group Fmmm.", "The magnetic order is undecided, since the lowest states are too close to rank with confidence."]}, "run_times": {"this_property": ["r²SCAN single point with electric field gradients (12 atoms, 720 k-points, spin-polarised): 2.4 min on 16 vCPUs (Intel Xeon).", "r²SCAN single point with electric field gradients on a coarser k-mesh as a check (12 atoms, 360 k-points, spin-polarised): 4.6 min on 4 vCPUs (Intel Xeon).", "r²SCAN single point (12 atoms, 432 k-points, spin-polarised): 10 min on 16 vCPUs (Intel Xeon).", "Together these used 3.6 vCPU-hours."]}}